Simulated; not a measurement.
{"formula": "CaAg2Ge", "space_group": "P4/nmm", "property": "plasma frequency and Fermi velocity", "method": {"name": "r²SCAN", "program": "The DFT code and BoltzTraP2 26.3.1", "known_error": "In our tests on 28 metals, its plasma frequencies missed the measured ones by 13% in the median and were mostly too high, most of all in the magnets Fe and FeSn, at 1.7 and 2.6 times the measured."}, "notes": ["BoltzTraP2 interpolated the bands from 729 irreducible k-points. The sums over the Fermi surface are at 300 K, without spin–orbit coupling. The plasma frequency is Drude's, unscreened. All electrons are taken to have one mean free path λ, which isn't calculated. Correlations that make electrons heavier are left out."], "caution": "Some of these results are doubtful; see the notes after them.", "values": {"plasma_frequency_eV": 1.02, "rms_fermi_velocity_1e5_m_per_s": 3.75, "resistivity_times_mean_free_path_1e-16_ohm_m2": 237, "lowest_plasma_frequency_eV": 0.45, "highest_plasma_frequency_eV": 1.21, "resistivity_times_mean_free_path_along_best_axis_1e-16_ohm_m2": 178, "resistivity_times_mean_free_path_along_worst_axis_1e-16_ohm_m2": 690}, "structure": {"origin_choice": 2, "cell": {"a": 5.755, "c": 5.466}, "sites": [["Ca", "2a", 0.75, 0.25, 0], ["Ag", "4e", 0, 0, 0.5], ["Ge", "2c", 0.25, 0.25, 0.1972]], "relaxed_in": "r²SCAN", "starting_structure": "a calculated one from the Alexandria database"}, "ground_state": {"method": "r²SCAN", "program": "dft", "energy_above_hull_meV_per_atom": 67, "magnetic_order": "none"}, "notes_on_the_results": {"notes": ["The plasma frequency is 1.21 eV in the ab plane and 0.45 along c, with a root mean square of 1.02. On their own k-mesh, these sums have 0.064 states per eV and atom at the Fermi level.", "The resistivity times λ is 178 × 10⁻¹⁶ Ω m² in the ab plane and 690 along c, with a harmonic mean of 237.", "In this method it has few carriers, whose number rests on a slight overlap of the bands, so these figures are only rough."]}, "run_times": {"this_property": ["r²SCAN single point with band energies, 2 runs (8 atoms, 250 k-points): 9 s (bands at 54 k-points) and 26 s (bands at 120 k-points) on 4 vCPUs (AMD EPYC).", "r²SCAN single point with band energies, 5 runs (8 atoms, 250 k-points): from 10 s to 20 s (both of those: bands at 320 k-points) on 16 vCPUs (AMD EPYC), summing to 72 s.", "BoltzTraP2, band interpolation and Boltzmann transport, 4 runs (8 atoms, 3 bands): from 3 s (120 irreducible k-points) to 4 s (729 irreducible k-points) on 4 vCPUs (Intel Xeon), summing to 14 s.", "Together these used 22 vCPU-minutes."]}}